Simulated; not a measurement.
{"formula": "K2Se", "space_group": "Fm-3m", "property": "lattice thermal conductivity", "of": {"temperature_K": 600}, "method": {"name": "the phonons' Boltzmann equation with three-phonon, four-phonon and isotope scattering, and wave-like tunnelling between branches, on forces from r²SCAN+rVV10", "program": "The DFT code, phono3py 4.13 and FourPhonon 1.3, with our own scripts for the force constants", "known_error": "In our tests near 300 K, some in PBEsol, crystals that were too anharmonic for this method or had imaginary modes came out at 0.3 to 4 times the measured value."}, "notes": ["Wavevectors q are in the reciprocal axes of the conventional cell.", "The remaining notes are on the crystal's structure and ground state.", "The gap in r²SCAN+rVV10 is typically 20 to 30% too narrow, by our tests."], "caution": "Some of these results are doubtful; see the notes after them.", "structure": {"cell": {"a": 7.628}, "sites": [["K", "8c", 0.25, 0.25, 0.25], ["Se", "4a", 0, 0, 0]], "relaxed_in": "r²SCAN+rVV10", "starting_structure": "a measured one from the Crystallography Open Database"}, "values": {"conductivity_W_per_m_K": null}, "ground_state": {"method": "r²SCAN+rVV10", "program": "dft", "energy_above_hull_meV_per_atom": 0, "magnetic_order": "none"}, "notes_on_the_results": {"notes": ["The conductivity isn't settled, since in displacements as large as thermal motion's at 600 K the cubic forces are 40.0% of the harmonic ones, and we trust force constants of the lattice at rest only up to 30%. Its phonons' widths are on average 5.3% of their frequencies. The fitted force constants give no imaginary phonon.", "The solution itself came to 1.64 W/(m K), as a mean over directions. That and the figures below may be far off, and count as no values. In our tests, crystals that were too anharmonic mostly came out at 0.4 to 0.9 times their measured conductivities, but CuI at 4 times. The force constants were fitted to the forces in 70 randomly displaced supercells, with Born charges found by perturbation theory with r²SCAN.", "The heat capacity is 1.11 MJ/(m³ K). In displacements as large as classical thermal motion's, the cubic forces are 40% of the harmonic ones. The strongest bonds set that figure, which says little of a loosely held atom. Over all the modes, most of which carry little heat, the phonons' widths are on average 5.3% of their frequencies, and would be 2.9% without four-phonon scattering. Four-phonon collisions make 24% of the scattering of those that carry the heat.", "Half of the heat is carried by phonons below 49 cm⁻¹, and nine tenths below 103, in a spectrum that reaches 173. Half is carried by free paths of over 6.6 nm, in modes that hold 4.4% of the heat capacity. Half is carried by phonons that are faster than 1.9 km/s, and half by those that live longer than 3.3 ps. These medians follow whichever modes still carry the heat, so more scattering can raise them.", "By frequency, in steps of 20 cm⁻¹ from zero, the shares of the heat are 22, 19, 21, 18, 9 and 6%, with 5% above 120. By branch, counted from the lowest at each wavevector, the first 6 carry 28, 32, 26, 3, 3 and 3%, and the other 3 together 3%.", "These are the 8 modes with the largest shares of the heat on this mesh of 4,913 wavevectors, each with its number of equivalent wavevectors, its frequency, speed and lifetime, and their joint share: branch 2 at q = (2/17, 2/17, 0), ×12, 15 cm⁻¹, 2.0 km/s, 120 ps, 3.9%; branch 2 at q = (1/17, 1/17, 1/17), ×8, 9 cm⁻¹, 1.9 km/s, 130 ps, 3.5%; branch 1 at q = (1/17, 1/17, 1/17), ×8, 9 cm⁻¹, 1.9 km/s, 130 ps, 3.5%; branch 3 at q = (1/17, 1/17, 1/17), ×8, 16 cm⁻¹, 3.5 km/s, 28 ps, 2.5%; branch 3 at q = (2/17, 0, 0), ×6, 19 cm⁻¹, 3.6 km/s, 37 ps, 2.4%; branch 2 at q = (3/17, 3/17, 1/17), ×24, 22 cm⁻¹, 1.9 km/s, 40 ps, 1.9%; branch 3 at q = (3/17, 1/17, 1/17), ×24, 30 cm⁻¹, 3.5 km/s, 9.2 ps, 1.8%; branch 2 at q = (3/17, 1/17, 1/17), ×24, 17 cm⁻¹, 2.0 km/s, 24 ps, 1.4%. The modes nearest Γ also stand for the longer waves that the mesh misses, so their shares, and those of the lowest frequencies, depend on the mesh. The four-phonon rates are sampled at random, so the lifetime and share of a mode that is scattered mostly that way can be far off.", "It would be 41% higher without four-phonon scattering, the same with one isotope of each element, and 3% lower by relaxation times, which treat every collision as resisting the flow. Tunnelling between modes gives 7% of it, or 0.12 W/(m K), which is left out of the shares of the heat above. Our own correction for the longest sound waves, which phono3py's mesh samples poorly, gives 7% of the conductivity. In grains of 100 nm, whose walls scatter every phonon, it is 1.34 W/(m K), or 82% as much. That includes 0.12 W/(m K) of tunnelling, which was calculated again with the walls' scattering added to the modes' widths. Of the heat in those grains, tunnelling aside, half is carried below 57 cm⁻¹ and nine tenths below 108, and the lowest three branches carry 83%. Tunnelling isn't calculated again for the mean values without four-phonon scattering and with one isotope of each element, but is held at 0.12 W/(m K).", "By the fitted force constants, the lowest optical mode at Γ is 124 cm⁻¹, with 100% of its kinetic energy on K; and the lowest mode of the waves that double the cell, at L, is 51 cm⁻¹, moving the atoms mostly across the wavevector, with 62% of its kinetic energy on Se and 38% on K. A mode can be low because its atoms are heavy, so these shares needn't show which atom is held most loosely.", "At 600 K its phonons are strongly damped. Heat then also shifts their frequencies, which is left out, and can change the value by a third or more.", "A separate calculation of its harmonic spectrum, by frozen waves, found no imaginary mode at its own wavevectors."]}, "run_times": {"this_property": ["Drawing of randomly displaced supercells: 1 s on 4 vCPUs (AMD EPYC).", "r²SCAN+rVV10 single point, 44 runs: from 7 s (21 atoms, 12 k-points) to 20 s (30 atoms, 18 k-points) on 16 vCPUs (AMD EPYC), summing to 8.0 min.", "r²SCAN+rVV10 single point, 30 runs: from 13 s (18 atoms, 2×2×2 k-mesh) to 27 s (27 atoms, 6 k-points) on 4 vCPUs (AMD EPYC), summing to 9.5 min.", "r²SCAN DFPT permittivity and Born charges with their ground state (3 atoms, 5×5×5 k-mesh, further k-points of its own for the field's response): 14 s on 4 vCPUs (AMD EPYC).", "phono3py and FourPhonon, phonon Boltzmann transport with three-phonon scattering and randomly sampled four-phonon processes, after a fit of force constants to given forces (3 atoms, 4,913 three-phonon q-points): 84 s on 16 vCPUs (AMD EPYC).", "Together these used 3.2 vCPU-hours."]}}